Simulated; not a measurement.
{"formula": "ScHf2Si2", "space_group": "P4/mbm", "property": "orbital make-up of the electronic states", "method": {"name": "r²SCAN, with Löwdin's projections of the states", "program": "our DFT code", "known_error": "In our tests on 61 crystals, our DFT code and VASP agreed within 0.05 eV on a centre and 1 point on a share nine times in ten, but another choice of orbitals often changes a share by 10 to 60% of itself, and typically moves a centre by 0.1 eV, or by 0.3 for an early metal's d and 0.7 for a metal's p."}, "notes": ["Our DFT code projects the states on free atoms' orbitals, made orthogonal by Löwdin's method, and our own script averages over energy, so counts and shares are approximate.", "A shell's centre is the mean energy of the middle 80% of its filled states, over all its element's atoms, and its marks are the means around their 10% and 90% points. Its count includes its share of the bonds, so a formally empty shell has one too.", "Energies are from the Fermi level, and states are counted down to −17 eV. A shell may have gaps between its marks, so its centre is a mean and needn't be a level. Weight in a distant band can pull a mark far out, and the centre too.", "Densities of states are of both spins, and are converged to about 5%, except beside narrow peaks and in dips. Those at the Fermi level are averaged over about 0.1 eV, so beside a steep edge they take in its tail.", "The rest of the states lies in shells that aren't named, such as most elements' outer s, or in no orbital, as between the atoms. Most metals' empty p shells aren't projected on, so their neighbours' counts and shares take in part of that weight.", "The d shell of Sc is wide enough to take in part of the neighbours' states, so its weight in the filled states and at the Fermi level can be too high.", "These states are calculated without spin–orbit coupling, which would split Hf 5d."], "caution": "The crystal's structure or ground state is in some doubt; see the notes after the results.", "structure": {"cell": {"a": 7.018, "c": 3.695}, "sites": [["Sc", "2a", 0, 0, 0], ["Hf", "4h", 0.1709, 0.6709, 0.5], ["Si", "4g", 0.3759, 0.8759, 0]], "relaxed_in": "r²SCAN", "starting_structure": "a calculated one from the Alexandria database"}, "values": {"filled_shells": {"Sc 3d": {"electrons_per_atom": 1.9, "centre_eV": -1.45, "lower_mark_eV": -4.9, "upper_mark_eV": -0.2}, "Hf 5d": {"electrons_per_atom": 3.2, "centre_eV": -2.12, "lower_mark_eV": -6.3, "upper_mark_eV": -0.4}, "Si 3p": {"electrons_per_atom": 3.0, "centre_eV": -3.16, "lower_mark_eV": -6.2, "upper_mark_eV": -1.2}}, "states_at_the_fermi_level_per_eV_per_atom": 0.64, "mean_states_per_eV_per_atom_in_ranges_from_the_fermi_level": {"−1.5 to 0 eV": 0.67, "−0.3 to 0 eV": 0.71, "0 to 0.3 eV": 0.7, "0 to 1.5 eV": 0.42}, "shares_at_the_fermi_level_percent": {"Hf 5d": 55, "Sc 3d": 29, "Si 3p": 8, "the rest": 9}, "states_at_the_fermi_level_per_eV_per_atom_of_its_element": {"Sc 3d": 0.92, "Hf 5d": 0.87, "Si 3p": 0.13}}, "ground_state": {"method": "r²SCAN", "program": "our DFT code", "energy_above_hull_meV_per_atom": 54, "magnetic_order": "ferromagnetic", "kind_of_order_is_decided_in_this_method": false}, "notes_on_the_results": {"notes": ["Within 1.5 eV of the Fermi level the density of states, per eV and atom and averaged over about 0.1 eV, is highest (0.83) at −0.70 eV. Within 1.5 eV of the Fermi level it is lowest (0.21) at +1.25 eV.", "The remaining notes are on the crystal's structure and ground state.", "The magnetic order is undecided, since a rougher run with opposed spins, which are slight within the atomic spheres, ended near or below parallel spins and wasn't followed up. DFT often gives a metal weak moments that the real one lacks, so this one's may not be real."]}, "run_times": {"this_property": ["Our DFT code, r²SCAN single point with density of states, 2 runs (10 atoms, 1,800-point k-mesh for the density of states, spin-polarised): 42 s (250 k-points) and 89 s (960 k-points) on 16 vCPUs (AMD EPYC)."]}}